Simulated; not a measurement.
{"formula": "Ba2SrPt4Sb3", "space_group": "P-4m2", "property": "optical response and colour of a metal", "method": {"name": "r²SCAN+rVV10", "program": "dft", "known_error": "In our tests on 21 metals, its reflectance near 633 nm missed the measured one by 4 percentage points in the median, but by 19 to 28 in copper, TiN and AuAl₂, and in an earlier test by 38 in VN."}, "notes": ["The spectrum is that of independent particles, without local fields or spin–orbit coupling. The free electrons' damping isn't calculated, but taken as 0.1 eV. The transitions between bands are smeared by 0.1 eV, and their lifetimes, which would smooth peaks and dips, are left out.", "A reflectance is a flat surface's at normal incidence, and the colour is that of its mirror reflection in daylight. They and ε are means over polarisations. The film is free-standing and has that mean ε, and the sunlight is AM1.5G. The sphere is far smaller than the wavelength, and a value for a range is a mean over photon energy.", "The lowest plasmon is taken as the first energy at which ε₁ rises through zero with an ε₂ under 2, or under 5 if that zero is sharp. The strongest peak of energy loss can lie far higher. Over 8 eV ε₁ often grazes zero, so the plasmon can be many eV wide, and another zero could have counted. Its energy hasn't been tested against measurement."], "values": {"unscreened_plasma_energy_of_free_electrons_eV": 3.26, "least_unscreened_plasma_energy_over_polarisations_eV": 2.82, "polarisation_of_plasmon_and_onset": "across c", "lowest_plasmon_eV": 12.29, "interband_onset_eV": null, "reflectance_percent": {"450 nm": 38, "550 nm": 43, "633 nm": 51, "650 nm": 52}, "permittivity_at_633_nm": {"ε1": 1.3, "ε2": 13}, "interband_ε2": {"0.5 eV": 31, "0.75 eV": 22, "1 eV": 20, "1.25 eV": 17, "1.5 eV": 14, "2 eV": 13, "3 eV": 10, "5 eV": 7.3}, "colour_CIELAB": {"L*": 72, "a*": 4, "b*": 6, "C*": 7}, "sunlight_absorbed_by_an_opaque_piece_percent": 53, "daylight_through_a_10_nm_film_percent": 36, "width_of_hyperbolic_range_eV": 0.0, "absorption_of_a_small_sphere_in_water_um2_per_um3": {"400 to 700 nm": 18, "700 to 1350 nm": 6.8}, "mean_interband_ε2_from_800_to_2500_nm": 20}, "structure": {"cell": {"a": 4.763, "c": 11.065}, "sites": [["Ba", "2g", 0, 0.5, 0.2688], ["Sr", "1a", 0, 0, 0], ["Pt", "1c", 0.5, 0.5, 0.5], ["Pt", "1d", 0, 0, 0.5], ["Pt", "2g", 0, 0.5, 0.8526], ["Sb", "1b", 0.5, 0.5, 0], ["Sb", "2g", 0, 0.5, 0.6155]], "relaxed_in": "r²SCAN+rVV10", "starting_structure": "a calculated one from the Alexandria database"}, "ground_state": {"method": "r²SCAN+rVV10", "program": "dft", "energy_above_hull_meV_per_atom": 101, "magnetic_order": "none"}, "notes_on_the_results": {"notes": ["The free electrons' plasma energy is 3.26 eV (3.5 across c and 2.8 along c). The plasmon is given for light polarised across c, where the crystal conducts best. That polarisation's ε₁ first rises through zero at 1.21 eV, but with an ε₂ of 11 that is too damped to count as a plasmon. The lowest zero that is sharp, or has little loss, is the plasmon at 12.29 eV.", "For light polarised across c, the ε₂ of the transitions between bands is already over 1 at 0.3 eV, the lowest energy that is looked at, so no onset is given. A clear window, in which it stays under 1 just above the plasmon, is looked for only where the plasmon lies under 5 eV.", "At 633 nm, by axis, ε is 5.9 + 15i across c and −7.8 + 9.0i along c. Depending on the polarisation, it reflects 44% across c and 64% along c, a contrast of 19 points by the unrounded values.", "The absorption of a small sphere of it in water has no strong, clear peak between 0.5 and 5 eV, but rises to 50 μm² per μm³ by 5 eV. The sphere's plasmon needs ε₁ near −3.5 and a small ε₂.", "From 1.52 eV to 2.23 eV, ε₁ is negative for one polarisation and positive for another, and that is the widest of several such stretches. But to count as hyperbolic it has to be larger in size than ε₂ in both, and no such range is 0.05 eV wide. Within that stretch it comes nearest at 1.76 eV, where ε is 8.9 + 15i across c and −12 + 20i along c."]}, "run_times": {"this_property": ["r²SCAN+rVV10 single point with independent-particle optics (10 atoms, 256 k-points, 128-point k-mesh for the optics, 181 bands, k·p interpolation between the k-points): 4.9 min on 4 vCPUs (Intel Xeon)."]}}